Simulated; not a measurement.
{"formula": "HoCuGe", "space_group": "P6_3/mmc", "property": "Seebeck coefficient against doping and temperature", "of": {"carriers": "holes"}, "method": {"name": "Boltzmann equation at a constant relaxation time, on HSE06's bands without spin–orbit coupling, as our own script fitted them to its levels and r²SCAN's", "program": "Our DFT code and BoltzTraP2 26.3.1", "known_error": "In our tests on five undoped semimetals at 300 K, it had the wrong sign in two, and missed the measured coefficients by 8 to 79 μV/K, while it gave another, Fe₂VAl, a false gap of about 1 eV. In later tests with our DFT code on ScAs and WSi₂, whose bands overlap by over 1 eV, it had the right signs, and missed their small coefficients by up to 7 μV/K. Our only test on a doped crystal whose bands overlap by over 0.1 eV in r²SCAN was Cu₃SbSe₄, which is really a semiconductor, and there it missed measured coefficients by up to 370 μV/K. Those tests were with spin–orbit coupling."}, "notes": ["Each mass is that of one parabolic band with as many holes and the same conductivity or Seebeck coefficient. Those are of the holes alone, and count the undoped crystal's own among them.", "The values without an axis are for grains of all orientations side by side.", "While one sign of carrier conducts, the coefficient depends on how the relaxation time changes with energy, and not on its length. The second set of values has scattering in proportion to the density of states, which in doped crystals missed measurements by more, nearly always falling short, and sometimes had the wrong sign. Among undoped semimetals it had the measured sign in CoSi, NbP, NbAs, TaAs and ScAs, but on r²SCAN's bands not in Fe₂VAl.", "Doping only moves the Fermi level in the static crystal's bands, which is crude at 10²¹ per cm³. Phonon drag and polarons are left out, and whether the crystal can be so doped or so heated isn't calculated.", "The remaining notes are on the crystal's structure and ground state.", "Ho is calculated as trivalent, with its 4f electrons held in the core, so their moment and levels are left out. Its PAW file is pslibrary's, regenerated with an added f projector that was set by agreement with VASP."], "caution": "Some of these results are doubtful; see the notes after them.", "structure": {"cell": {"a": 4.169, "c": 7.443}, "sites": [["Ho", "2a", 0, 0, 0], ["Cu", "2c", "1/3", "2/3", 0.25], ["Ge", "2d", "1/3", "2/3", 0.75]], "relaxed_in": "r²SCAN", "starting_structure": "a calculated one from the Materials Project"}, "values": {"net_doping_per_cm3": [1e+18, 1e+19, 1e+20, 1e+21], "seebeck_coefficient_microvolt_per_K": {"300 K": [-12, -12, -12, -8], "600 K": [-23, -23, -22, -13], "900 K": [-30, -30, -30, -16]}, "seebeck_coefficient_with_scattering_by_density_of_states_microvolt_per_K": {"300 K": [14, 14, 13, 4], "600 K": [23, 23, 21, 13], "900 K": [29, 29, 28, 19]}, "seebeck_coefficient_by_axis_microvolt_per_K": {"a": {"300 K": [-14, -14, -15, -12], "600 K": [-26, -26, -26, -20], "900 K": [-33, -33, -33, -23]}, "c": {"300 K": [1, 1, 3, 8], "600 K": [-3, -3, -1, 15], "900 K": [-16, -16, -12, 13]}}, "conductivity_over_relaxation_time_1e18_per_ohm_m_s": {"300 K": [180, 180, 180, 150], "600 K": [180, 180, 180, 150], "900 K": [180, 180, 180, 160]}, "conductivity_over_relaxation_time_by_axis_1e18_per_ohm_m_s": {"a": {"300 K": [230, 230, 230, 180], "600 K": [230, 230, 220, 180], "900 K": [230, 230, 220, 190]}, "c": {"300 K": [75, 75, 76, 84], "600 K": [79, 79, 80, 86], "900 K": [87, 87, 86, 90]}}, "undoped_seebeck_coefficient_microvolt_per_K": {"300 K": -12, "600 K": -23, "900 K": -30}, "undoped_seebeck_coefficient_with_scattering_by_density_of_states_microvolt_per_K": {"300 K": 14, "600 K": 23, "900 K": 29}, "undoped_seebeck_coefficient_by_axis_microvolt_per_K": {"a": {"300 K": -14, "600 K": -26, "900 K": -33}, "c": {"300 K": 1, "600 K": -3, "900 K": -16}}, "undoped_conductivity_over_relaxation_time_1e18_per_ohm_m_s": {"300 K": 180, "600 K": 180, "900 K": 180}, "undoped_conductivity_over_relaxation_time_by_axis_1e18_per_ohm_m_s": {"a": {"300 K": 230, "600 K": 230, "900 K": 230}, "c": {"300 K": 75, "600 K": 79, "900 K": 87}}, "undoped_carriers_of_each_sign_per_cm3": {"300 K": 8.9e+20, "600 K": 9.4e+20, "900 K": 1e+21}, "fermi_level_below_the_valence_band_top_eV": {"300 K": [1.28, 1.28, 1.29, 1.42], "600 K": [1.29, 1.29, 1.3, 1.43], "900 K": [1.31, 1.31, 1.32, 1.44]}, "conductivity_mass_in_electron_masses": {"300 K": [0.27, 0.27, 0.27, 0.32], "600 K": [0.28, 0.28, 0.28, 0.33], "900 K": [0.29, 0.29, 0.29, 0.34]}, "seebeck_mass_in_electron_masses": {"300 K": [0.27, 0.27, 0.27, 0.4], "600 K": [0.3, 0.3, 0.31, 0.4], "900 K": [0.33, 0.34, 0.34, 0.4]}, "overlap_of_these_bands_eV": 1.57}, "ground_state": {"method": "r²SCAN", "program": "our DFT code", "energy_above_hull_meV_per_atom": 0, "magnetic_order_without_4f_moments": "none"}, "notes_on_the_results": {"notes": ["The bands are r²SCAN's, corrected by a fit to HSE06's own levels at 98 k-points. Near the edges the fit misses a point that is left out of it by about 19 meV, on average.", "The bands have an overlap of 1.57 eV, against an overlap of 1.40 eV in r²SCAN. A narrow gap or an overlap can change much with the method, and these results with it. The 4f electrons of Ho are held in the core. That leaves out their moments, which would scatter the carriers, and their levels, which may lie in the gap and trap them.", "Within 0.3 eV of their top, the valence bands have maxima at a point near k = (0, 0, 0.06) (2 valleys). Here k is in the reciprocal axes of the conventional cell. Valleys with a barrier of under 15 meV between them count as one.", "These bands leave out spin–orbit coupling, which our DFT code can't give with the PAW files that we made to hold 4f in the core. It would change the coefficient wherever it splits or moves a band's edge. In VASP's r²SCAN, the bands have an overlap of 1.36 eV with it, and an overlap of 1.37 eV without.", "BoltzTraP2 interpolated the bands from 713 k-points that symmetry leaves distinct, and misses further points in and around the overlap by about 8 meV.", "If the real crystal has a gap, even HSE06 may leave it too narrow or closed, since the structure was relaxed without one, which can move the bonds that set it.", "The undoped crystal's own electrons and holes change the coefficient by 10 μV/K or more up to 10²¹ per cm³ at 300 K, up to 10²¹ at 600 K and up to 10²¹ at 900 K, and the second set's often at heavier doping and lower temperature too. Those values, of which some even have their sign reversed, hang on the overlap, and on giving electrons and holes the same relaxation time.", "The undoped values hang on the overlap, and the coefficient above all on the assumption that electrons and holes have the same relaxation time. At 300, 600 and 900 K the two sets disagree even in its sign, so the bands alone don't settle it.", "No doping that was calculated gives the coefficient the carriers' own sign, so they have no power factor."]}, "run_times": {"this_property": ["Our DFT code, r²SCAN single point with band energies, 7 runs (6 atoms, 600 k-points): from 11 s (bands at 10 k-points) to 23 s (bands at 210 k-points) on 4 vCPUs (Intel Xeon), summing to 2.0 min.", "Gaussian-process model of a hybrid's correction to the bands, 5 runs: 1 to 2 s each on 4 vCPUs (Intel Xeon), summing to 7 s.", "Our DFT code, HSE06 single point with band energies, 4 runs (6 atoms, 75 k-points, light settings): from 73 s to 2.3 min (both of those: bands at 20 k-points) on 16 vCPUs, summing to 7.2 min.", "BoltzTraP2, band interpolation and Boltzmann transport (6 atoms, 11 bands, 713 irreducible k-points): 33 s on 4 vCPUs (Intel Xeon).", "BoltzTraP2, band interpolation and search for valleys (6 atoms, 11 bands, 713 irreducible k-points): 28 s on 4 vCPUs (Intel Xeon).", "Together these used 2.1 vCPU-hours."]}}